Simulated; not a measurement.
{"step": "RhCl(PF3)* → RhCl* + PF3*", "covered_by": "O*, 6 in the cell, or 6.0 a nm²", "face": "Rh(111)", "about": "Part of a network of reactions for the thermal atomic layer deposition of Rh on itself. The slab was cut from the crystal at rev-vdW-DF2's lattice (a = 3.811 Å), and is 6.6 Å thick, with its lowest 50% of atoms held. In rev-vdW-DF2's tests of this slab with Cl, CO and an adatom, a finer k-mesh than the energies' moved an energy of adsorption by up to 0.01 eV (0.6%), a wider cell (where the site was the same) by 0.04 eV (2.1%), and more held layers by 0.06 eV (3.0%), where the percentages are of those energies' mean size. The clean slab has no moment in rev-vdW-DF2, but r²SCAN+rVV10 has a magnetic state that is 3 meV an atom lower, which isn't used.", "method": "Plane-wave PAW DFT in our DFT code. rev-vdW-DF2 made the structures and vibrations, from starts that learned potentials proposed, and r²SCAN+rVV10, optB88-vdW and RPBE are single points on those structures. optB88-vdW is close kin to rev-vdW-DF2, so their agreement shows little. RPBE has no dispersion, so it binds large fragments too weakly, to the slab and to each other. A star marks what is adsorbed. Energies are electronic, with no zero-point energy unless they say so. PET-MAD ran with D3 dispersion. The slab is Rh64, with its lowest 32 atoms held, in a cell of 1.01 nm² by 22.5 Å, with a dipole correction. Its k-mesh is 2×2 shifted for structures and 3×3 shifted for energies, which are extrapolated from a Gaussian smearing of 0.2 eV. Each energy had a search for lower electronic states. rev-vdW-DF2's also tested for a magnet, and the other methods have spin only where it found one. In a bond or a structure the slab's atoms are marked (s) and the layer's (l), and z is from the slab's highest atom under the layer alone. Atoms count as bonded within 1.22 times the sum of their covalent radii plus 0.1 Å, and hollows of different stacking aren't told apart. Wavenumbers are with the slab held still, so by the reduced mass the stretch of a bond to one of its atoms is too low, by up to about half where that atom is much the lighter. The layer is held still too, so the stretch of a heavy atom's bond to one of its light atoms can be several times too low. The layer's copies are spectators, and whatever the equation names is added to them. Every structure has that same count, which stay whole on the slab but are arranged anew, and its energy is taken against the layer alone, as its own search arranged it, which needn't be the lowest way. What is added can squeeze the spectators into the rest of a small cell, which can cost more than on a wide face at this coverage. Only a metal atom that is added, bare or in a complex, may bond to spectators, and not if one of its ligands is their like. Any other bond to one counts as another species, and so as another step. Whether such a layer would form, or last at a process's temperature, isn't tested here. Each reactant and product is at its lowest found, in a cell of its own with the whole layer.", "the_layer_alone_in_rev-vdW-DF2": {"copies_by_their_bonds": {"O to 3 Rh": 6}}, "search": "The learned potential PET-MAD began 18 scans and 40 guesses with the bonds half made, tried tops in 64 further arrangements of the spectators, and refined the lowest. DFT tried 3 of its lowest paths, and a lower one may exist. Moves between sites, of the spectators too, are taken to be faster than the step.", "known_errors": ["Against 15 barriers of small molecules on Ru, Rh, Ir and NiAl, derived from measurements (three are those of functionals that match molecular beams, one of them RPBE), the mean absolute error was 0.41 eV (46% of the mean size) in rev-vdW-DF2, 0.50 (55%) in r²SCAN+rVV10, 0.35 (39%) in optB88-vdW and 0.16 (18%) in RPBE. On average rev-vdW-DF2 put the 7 from the gas 0.56 eV (77%) too low, the 5 splittings on the surface 0.29 eV (31%) too low and the 3 recombinations 0.28 eV (22%) too high. In rev-vdW-DF2, 29 differences between them of over 0.2 eV (0.87 on average) were 58% off, and 86% had the right sign. So rev-vdW-DF2 missed our pass mark (0.2 eV and 25%, with differences under 50% off and 85% right in sign). RPBE met it. Trends between faces are barely tested. No measured case had a halogen, a precursor or a large ligand, or was on Mo or a silicide.", "In all 26 whole reactions that were checked against tabulated enthalpies (of metal halides, carbonyls and RuO₄), all four methods put the way from the gaseous precursor to the film too far uphill, by a mean 1.6 to 1.9 eV a molecule (47% to 57% of the mean size). Their spread doesn't show this error, and how it's shared among the steps is unknown.", "That check is of clean faces. Among spectators only two values were checked, water's binding among O on Ru and CO's barrier to burning among O on Rh (with 0.44 of a layer, against the measured 0.5), and the mean absolute error was 0.18 eV (20% of the mean size) in rev-vdW-DF2, 0.33 (37%) in r²SCAN+rVV10, 0.18 (21%) in optB88-vdW and 0.27 (30%) in RPBE. These are too few for a pass.", "A lower arrangement may exist. A fragment that is no step's reactant has seldom had such a start.", "Of 161 random states and tops on covered faces, a search twice as long from another seed found one lower by over 0.1 eV for 29 (18%), by 1.12 eV at most, and only a higher one for 25. It found one for 1 of the 2 that had none.", "In 14 random cases with no spin in the narrower cells, VASP's r²SCAN+rVV10 gave the saddles' heights over their two ends within 0.008 eV of this program's on average (1.0% of their mean size), and 0.04 eV at worst."], "outcome": "The top is a saddle that was converged on DFT's forces, with a negative curvature along its mode. DFT relaxations from its two sides gave the structures before and after it. Those could stop at 0.05 eV/Å, so either may be a shelf and no true minimum.", "top_above_the_reactants_eV": {"covered": {"rev-vdW-DF2": 0.88, "r²SCAN+rVV10": 0.79, "optB88-vdW": 0.97, "RPBE": 1.23, "range": "0.44 eV, 45% of their mean size (0.18 eV without RPBE)"}, "clean": {"rev-vdW-DF2": 0.46, "r²SCAN+rVV10": 0.5, "optB88-vdW": 0.46, "RPBE": 0.53}}, "top_above_the_products_eV": {"covered": {"rev-vdW-DF2": 1.36, "r²SCAN+rVV10": 1.34, "optB88-vdW": 1.41, "RPBE": 1.48, "range": "0.14 eV, 10% of their mean size (0.07 eV without RPBE)"}, "clean": {"rev-vdW-DF2": 0.23, "r²SCAN+rVV10": 0.21, "optB88-vdW": 0.26, "RPBE": 0.36}}, "reaction_energy_eV": {"covered": {"rev-vdW-DF2": -0.47, "r²SCAN+rVV10": -0.55, "optB88-vdW": -0.45, "RPBE": -0.25, "range": "0.30 eV, 70% of their mean size (0.10 eV without RPBE)", "signs": "agree"}, "clean": {"rev-vdW-DF2": 0.23, "r²SCAN+rVV10": 0.29, "optB88-vdW": 0.2, "RPBE": 0.17}}, "rise_of_the_top_from_the_clean_face_eV": {"rev-vdW-DF2": 1.32, "r²SCAN+rVV10": 1.32, "optB88-vdW": 1.33, "RPBE": 1.53, "range": "0.21 eV, 15% of their mean size (0.01 eV without RPBE)", "signs": "agree"}, "rates": {"about": "By transition-state theory, at kT/h over the highest in free energy of the top and the two sides, with no tunnelling, diffusion or count of equivalent paths. Where two fragments meet, a constant is per site, and is to be multiplied by both coverages. The adsorbate's atoms vibrate harmonically on a rigid slab, with imaginary modes and those under 50 cm⁻¹ raised to that, which understates the entropy of what is loosely bound. They leave out the layer's own vibrations and the entropy of its arrangements.", "°C": [200, 300, 400], "forward": {"rev-vdW-DF2_zero_point_change_to_the_top_eV": -0.03, "rev-vdW-DF2_prefactor_over_the_top_at_300_°C_per_s": "2.7e+12", "log10_rate_constant_per_s": {"rev-vdW-DF2": [3.3, 4.9, 6.1], "r²SCAN+rVV10": [4.3, 5.8, 6.8], "optB88-vdW": [2.4, 4.2, 5.5], "RPBE": [-0.4, 1.9, 3.5], "range": [4.7, 3.9, 3.3], "range_without_RPBE": [1.9, 1.6, 1.3]}}, "backward": {"rev-vdW-DF2_zero_point_change_to_the_top_eV": -0.03, "rev-vdW-DF2_prefactor_over_the_top_at_300_°C_per_s": "2.5e+12", "log10_rate_constant_per_s": {"rev-vdW-DF2": [-1.8, 0.7, 2.5], "r²SCAN+rVV10": [-1.6, 0.8, 2.6], "optB88-vdW": [-2.4, 0.2, 2.1], "RPBE": [-3.1, -0.4, 1.5], "range": [1.5, 1.2, 1.1], "range_without_RPBE": [0.8, 0.6, 0.5]}}}, "in_rev-vdW-DF2": {"apart": {"RhCl(PF3)*": "Rh to 3 Rh; Cl to 1 Rh; Rh to a spectator's O", "RhCl*": "Rh to 3 Rh; Cl to 1 Rh; Rh to a spectator's O", "PF3*": "P to 1 Rh"}, "along_the_path": {"before": {"eV_against_the_top_on_the_structures_mesh": -0.43, "parting_Rh1–P4_Å": 2.34, "bonded": "Rh to 3 Rh; Cl to 1 Rh; P to 1 Rh"}, "top": {"eV_against_the_top_on_the_structures_mesh": 0.0, "parting_Rh1–P4_Å": 3.11, "bonded": "Rh to 3 Rh; Cl to 1 Rh; P to 3 Rh"}, "after": {"eV_against_the_top_on_the_structures_mesh": -0.02, "parting_Rh1–P4_Å": 3.29, "bonded": "Rh to 3 Rh; Cl to 1 Rh; P to 3 Rh"}}, "at_the_top": {"bonds_to_the_slab_Å": {"Rh1–Rh(s)": [2.42, 2.52, 2.71], "Cl2–Rh(s)": [2.4], "P4–Rh(s)": [2.27, 2.62, 2.78]}, "own_bonds_Å": {"Rh1–Cl2": 2.3, "F3–P4": 1.59, "P4–F5": 1.6, "P4–F6": 1.59}, "bader_charge_e": -0.05, "bader_charges_e": {"Rh1": 0.32, "Cl2": -0.33, "F3": -0.79, "P4": 2.33, "F5": -0.79, "F6": -0.78}, "work_function_eV": {"the_layer_alone": 6.18, "with_it": 5.97}, "wavenumbers_cm-1": "44i 46 76 80 93 111 141 178 180 194 197 273 310 358 481 742 776 777", "to_the_nearest_spectators_Å": ["Rh1–O(l) 3.21", "P4–O(l) 3.32", "F6–O(l) 3.43"], "structure_Å": "Rh1 0.00 0.00 1.87; Cl2 -1.92 1.20 2.26; F3 1.71 -2.34 2.86; P4 2.72 -1.50 1.97; F5 2.80 -0.20 2.90; F6 4.03 -2.13 2.61; Rh(s) -0.90 -0.80 -0.24; Rh(s) 1.79 -0.82 0.01; Rh(s) 0.48 1.53 -0.08; Rh(s) -2.26 1.48 -0.10; Rh(s) 3.11 -3.13 -0.04; Rh(s) 4.45 -0.83 -0.10; O(l) 0.51 3.09 1.16; O(l) 3.06 -4.71 1.19; O(l) 7.12 -2.46 1.15"}}, "doubts": ["Some of these results are doubtful; see the notes after them."], "notes_on_the_results": {"doubts": ["In rev-vdW-DF2 the minimum just after the top is shallow, and lies about 1.34 eV above the products' own states. The way on from there wasn't followed, so the barrier may be too low."]}, "run_times": ["a search for a fragment's layers with the learned potential PET-MAD (84 atoms): 712 s on 16 vCPUs (AMD EPYC).", "anneals by molecular dynamics, and relaxations with a learned potential, and not DFT (70 atoms): 103 s on one shared H100.", "relaxations with a learned potential, and not DFT (70 atoms): 1 s on one shared H100.", "rev-vdW-DF2 relaxation of a slab in our DFT code, 5 runs (70 atoms): 34 to 56 s each on 16 vCPUs (AMD EPYC).", "rev-vdW-DF2 single point on a slab in our DFT code, with a search for lower electronic states, 3 runs (70 to 76 atoms): 15 to 620 s each on 16 vCPUs (AMD EPYC, Intel Xeon).", "a search for a fragment's poses with the learned potential PET-MAD (70 atoms): 612 s on 16 vCPUs (AMD EPYC).", "a search for a step's saddles with the learned potential PET-MAD, 2 runs (70 to 76 atoms): 1,124 to 1,850 s each on 16 vCPUs (AMD EPYC, Intel Xeon).", "a search for a fragment's poses among spectators with the learned potential PET-MAD (76 atoms): 177 s on 16 vCPUs (AMD EPYC).", "rev-vdW-DF2 search for a saddle and its ends in our DFT code, with the learned potential PET-MAD choosing the steps (76 atoms): 574 s on 16 vCPUs (AMD EPYC).", "r²SCAN+rVV10 single point on a slab in our DFT code, with a search for lower electronic states, 2 runs (70 to 76 atoms): 150 to 211 s each on 16 vCPUs (AMD EPYC, Intel Xeon).", "optB88-vdW single point on a slab in our DFT code, with a search for lower electronic states, 2 runs (70 to 76 atoms): 64 to 65 s each on 16 vCPUs (AMD EPYC, Intel Xeon).", "RPBE single point on a slab in our DFT code, with a search for lower electronic states, 2 runs (70 to 76 atoms): 28 to 38 s each on 16 vCPUs (AMD EPYC).", "rev-vdW-DF2 force constants of an adsorbate by finite differences in our DFT code (76 atoms): 482 s on 16 vCPUs (AMD EPYC)."]}